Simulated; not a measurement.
{"formula": "Na2Mn(SO4)2·2H2O", "space_group": "P2_1/c", "property": "electric field gradients and quadrupole couplings", "method": {"name": "r²SCAN+U (U = 1.7 eV on Mn)", "program": "dft", "known_error": "In our tests on 74 crystals, none a known magnet or with a U, 83 quadrupole couplings lay typically 10% from the measured ones, but small ones can be far off, and in four salts with nearly degenerate d orbitals Fe's Mössbauer splittings were mostly 1.6 to 3 times too large."}, "notes": ["The gradients are for atoms at rest. Vzz is the tensor's principal value of largest size. A coupling is the size of eQVzz/h, for the isotope's tabulated quadrupole moment Q (Stone, IAEA, INDC(NDS)-0833, 2021). A site's number counts its element's sites in the structure's order.", "The gradients are those of the magnetic state, whose order, uneven filling of the orbitals or slight distortion can give a site a gradient or an asymmetry that the structure's symmetry forbids. Where it makes a site's atoms differ, the largest is given. An NQR line leaves out the hyperfine field of that order, which would split it.", "Our tests had no ²H. Where water or a CH₃, NH₃ or NH₄ group turns, a measured coupling is an average, and can be far smaller.", "The remaining notes are on the crystal's structure and ground state.", "In our tests on oxides of divalent Mn or Ni, the gap in r²SCAN with a U was mostly too narrow, by up to 1.8 eV.", "r²SCAN+U can choose the wrong magnetic order, or give one to a crystal that really has none."], "caution": "Some of these results are doubtful; see the notes after them.", "values": {"sites": {"Na": {"Vzz_1e21_V_per_m2": -1.14, "asymmetry": 0.31, "Vzz_axis": "towards a neighbouring O", "isotope": "23Na", "quadrupole_coupling_size_MHz": 2.86, "highest_NQR_line_MHz": 1.45}, "Mn": {"Vzz_1e21_V_per_m2": -3.25, "asymmetry": 0.81, "isotope": "55Mn", "quadrupole_coupling_size_MHz": 26.0, "highest_NQR_line_MHz": 7.09}, "H1": {"Vzz_1e21_V_per_m2": 3.22, "asymmetry": 0.13, "isotope": "2H", "quadrupole_coupling_size_MHz": 0.223, "highest_NQR_line_MHz": 0.174}, "H2": {"Vzz_1e21_V_per_m2": 3.16, "asymmetry": 0.15, "isotope": "2H", "quadrupole_coupling_size_MHz": 0.219, "highest_NQR_line_MHz": 0.172}, "S": {"Vzz_1e21_V_per_m2": -1.22, "asymmetry": 0.59, "isotope": "33S", "quadrupole_coupling_size_MHz": 2.05, "highest_NQR_line_MHz": 1.08}, "O1": {"Vzz_1e21_V_per_m2": 13.6, "asymmetry": 0.13, "isotope": "17O", "quadrupole_coupling_size_MHz": 8.4, "highest_NQR_line_MHz": 2.51}, "O2": {"Vzz_1e21_V_per_m2": -12.6, "asymmetry": 0.73, "isotope": "17O", "quadrupole_coupling_size_MHz": 7.78, "highest_NQR_line_MHz": 2.15}, "O3": {"Vzz_1e21_V_per_m2": 14.2, "asymmetry": 0.08, "isotope": "17O", "quadrupole_coupling_size_MHz": 8.76, "highest_NQR_line_MHz": 2.62}, "O4": {"Vzz_1e21_V_per_m2": 14.0, "asymmetry": 0.08, "isotope": "17O", "quadrupole_coupling_size_MHz": 8.64, "highest_NQR_line_MHz": 2.59}, "O5": {"Vzz_1e21_V_per_m2": 13.6, "asymmetry": 0.12, "isotope": "17O", "quadrupole_coupling_size_MHz": 8.41, "highest_NQR_line_MHz": 2.52}}}, "structure": {"cell": {"a": 5.768, "b": 12.93, "c": 5.507, "beta": 106.35}, "sites": [["Na", "4e", 0.421, 0.119, 0.7438], ["Mn", "2a", 0, 0, 0], ["H", "4e", 0.0924, 0.2071, -0.0041], ["H", "4e", 0.3195, 0.1571, 0.1842], ["S", "4e", 0.2302, 0.6177, 0.074], ["O", "4e", 0.006, 0.1685, 0.4848], ["O", "4e", 0.1906, 0.1436, 0.0269], ["O", "4e", 0.2368, 0.5421, 0.8702], ["O", "4e", 0.2776, 0.5596, 0.318], ["O", "4e", 0.4277, 0.693, 0.0912]], "relaxed_in": "r²SCAN+U (U = 1.7 eV on Mn)", "starting_structure": "a measured one from the Crystallography Open Database"}, "ground_state": {"method": "r²SCAN+U", "program": "dft", "energy_above_hull_meV_per_atom": 0, "magnetic_order": "antiferromagnetic"}, "notes_on_the_results": {"notes": ["Where the asymmetry is near 1, Vzz's sign and axis say little."]}, "run_times": {"this_property": ["r²SCAN+U single point with electric field gradients (76 atoms, 56 k-points, spin-polarised): 4.2 min on 16 vCPUs (AMD EPYC)."]}}